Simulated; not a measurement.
{"formula": "Mn2ZrWO8", "space_group": "Cmmm", "property": "relaxed structure and formation energy", "method": {"name": "r²SCAN+U (U = 1.7 eV on Mn and 3 eV on W)", "program": "dft", "known_error": "On oxides and halides with a U in our tests, it missed measured formation enthalpies by 0.03 eV per atom and volumes by 1% on average. Its competing phases and elements may have used one too. Put on one zero, their energies agreed within 0.13 meV per atom in nine of ten, but about one magnetic run in fifty ended in another state."}, "notes": ["A learned potential took the relaxation's first steps, and DFT finished it. No distortion of lower symmetry was looked for, except any that an order of spins or orbitals brings, so the crystal may be unstable against one.", "The values with spin–orbit coupling rest on a further run, with no atom moved and the spins started along c. All the others leave it out.", "The hull is built from a list of measured and predicted phases of these elements, in the same method. Most of those were relaxed by a learned potential and then loosely by DFT, which in a few left the potential's cell as it was.", "The energies of the metals with a U, and of O₂, F₂ and Cl₂, each have a shift that is fitted to measured formation enthalpies.", "A label such as O1 counts that element's sites, in the structure's order.", "Our list of phases has no other structure of this formula, so none was compared.", "Its gap is called direct or indirect in the zone of the magnetic cell, which is twice as large as the crystal's primitive cell and folds its bands.", "The formation energy isn't corrected for spin–orbit coupling.", "In our tests on oxides, the gap in r²SCAN with a U missed measured ones by 0.5 eV on average, and was about as often too wide as too narrow.", "r²SCAN+U can choose the wrong magnetic order, or give one to a crystal that really has none."], "caution": "Some of these results are doubtful; see the notes after them.", "structure": {"cell": {"a": 6.522, "b": 7.024, "c": 6.05}, "sites": [["Mn", "4k", 0, 0, 0.2496], ["Zr", "2b", 0.5, 0, 0], ["W", "2c", 0.5, 0, 0.5], ["O", "4g", 0.1834, 0, 0], ["O", "4h", 0.1974, 0, 0.5], ["O", "8n", 0, 0.3158, 0.2704]], "relaxed_in": "r²SCAN+U (U = 1.7 eV on Mn and 3 eV on W)", "before_relaxation": {"source": "a calculated one from the Alexandria database", "space_group": "Cmmm", "cell": {"a": 6.621, "b": 7.161, "c": 6.146}, "sites": [["Mn", "4k", 0, 0, 0.2494], ["Zr", "2b", 0.5, 0, 0], ["W", "2c", 0.5, 0, 0.5], ["O", "4g", 0.1842, 0, 0], ["O", "4h", 0.197, 0, 0.5], ["O", "8n", 0, 0.3164, 0.2694]]}}, "values": {"formation_energy_eV_per_atom": -2.489, "energy_above_hull_meV_per_atom": 58, "band_gap_eV": 1.31, "gap_is_direct": true, "least_direct_gap_eV": 1.31, "density_g_per_cm3": 6.15, "volume_Å3_per_atom": 11.55, "magnetic_order": "antiferromagnetic", "kind_of_order_is_decided_in_this_method": true, "net_moment_μB_per_formula_unit": 0.0, "band_gap_with_spin_orbit_eV": 1.3, "dimensions_of_bonding": 3, "is_polar": false, "nearest_neighbours_Å": {"W–O": 1.9, "Mn–O": 1.93, "Zr–O": 2.06}, "neighbours": {"Mn": "6 O (2 at 1.93, 2 at 1.99 and 2 at 2.22 Å) [MnO₆ octahedron, uneven bonds, angles 77 to 101°]", "Zr": "6 O (2 at 2.06 and 4 at 2.09 Å) [ZrO₆ octahedron, angles 77 to 103°]", "W": "6 O (4 at 1.90 and 2 at 1.97 Å) [WO₆ octahedron, angles 86 to 94°]", "O1": "2 Mn at 1.93 Å and 1 Zr at 2.06 Å", "O2": "1 W at 1.97 Å and 2 Mn at 1.99 Å", "O3": "1 W at 1.90 Å, 1 Zr at 2.09 Å and 1 Mn at 2.22 Å"}, "shortest_distances_of_other_pairs_Å": {"Mn–Mn": 3.02, "Zr–W": 3.02, "Mn–Zr": 3.59, "Mn–W": 3.6}, "lowest_mixture_of_other_formulas": [{"formula": "MnWO4", "space_group": "P2/c", "share_of_atoms": 0.5, "formation_energy_eV_per_atom": -2.255, "structure_is_from": "the Materials Project"}, {"formula": "MnO2", "space_group": "P4_2/mnm", "share_of_atoms": 0.25, "formation_energy_eV_per_atom": -1.836, "structure_is_from": "the Materials Project"}, {"formula": "ZrO2", "space_group": "P2_1/c", "share_of_atoms": 0.25, "formation_energy_eV_per_atom": -3.841, "structure_is_from": "the Materials Project"}], "energy_above_that_mixture_meV_per_atom": 58}, "notes_on_the_results": {"notes": ["Through its 6 O, Mn shares edges with 2 Mn, and corners with 4 Zr and 4 W. Through its 6 O, Zr shares edges with 2 W, and corners with 8 Mn. Through its 6 O, W shares edges with 2 Zr, and corners with 8 Mn.", "The formation energy is relative to Mn's fitted energy, ω-Zr (not its usual form), W's fitted energy and O₂'s fitted energy.", "Occupations of the d shells' natural orbitals, out of 1 for each spin, with U = 1.7 eV on Mn and 3 eV on W: Mn, majority 0.99 × 3, 0.97, 0.45 and minority 0.24, 0.13, 0.07 × 2, 0.06; W, 0.40, 0.39, 0.33 × 3 in both spins.", "The electrons with a U may settle in several states, and this is the lowest that a search found in this cell."]}, "run_times": {"relaxation_and_ground_state": ["The learned potential PET-OMat, first guess at the structure, which DFT may not use (12 atoms): 9 s on 4 vCPUs (AMD EPYC).", "r²SCAN+U single point, 13 runs (spin-polarised): from 9 s (12 atoms, 72 k-points) to 26 s (24 atoms, 64 k-points, light settings) on 4 vCPUs (AMD EPYC), summing to 3.7 min.", "r²SCAN+U single point, 7 runs (24 atoms, spin-polarised): from 8 s (72 k-points, light settings) to 28 s (144 k-points) on 16 vCPUs (AMD EPYC), summing to 94 s.", "r²SCAN+U search for the lowest filling of the orbitals, 2 runs (spin-polarised, light settings): 15 s (24 atoms, 12 k-points) and 37 s (12 atoms, 3×3×3 k-mesh) on 4 vCPUs (AMD EPYC).", "r²SCAN+U relaxation, 2 runs (spin-polarised): 16 s (24 atoms, 36 k-points, 5 steps) and 18 s (12 atoms, 128 k-points, 6 steps) on 16 vCPUs (AMD EPYC).", "r²SCAN+U single point with band energies, 4 runs (24 atoms, spin-polarised): from 14 s (24 k-points, bands at 13 k-points) to 44 s (144 k-points, bands at 102 k-points) on 16 vCPUs (AMD EPYC), summing to 2.1 min.", "r²SCAN+U+SOC single point with band energies (24 atoms, 24 k-points, bands at 13 k-points): 1.7 min on 16 vCPUs (AMD EPYC).", "Together these used 1.9 vCPU-hours."]}}